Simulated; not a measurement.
{"material": "YCu₅ on AlAs(110)", "family": "metallic compounds on III–V and II–VI semiconductors", "design": {"semiconductor": "AlAs", "face": "(110)", "contact": "YCu5"}, "name": "YCu₅ on AlAs(110)", "semiconductor": "AlAs", "semiconductor_face": "(110)", "contact": "YCu5", "contact_structure": "relaxed from COD 2106139", "contact_space_group": "P6/mmm", "spin": "none, so any magnetic order is left out", "terminating_element": null, "segregated_element": null, "method": "Periodic cells of alternating semiconductor and contact, each with two interfaces and its own orientation of the contact, which takes the strain. The learned potential PET-MAD chose each cell's endings and arrangement. Our DFT code then relaxed all but the semiconductor's middle in r²SCAN (PAW, 480 eV). A barrier joins r²SCAN's Fermi level to the bulk's HSE06 band edges through the electrostatic potential in that middle, with spin–orbit coupling in the valence edge. It and the interface energy are means of the cell's two interfaces. The interface energy is against the bulk semiconductor and the strained contact, whose strain energy is the learned potential's, at the chemical potentials given, which are in the middle of any range that is left free, and against the pure element for any added atoms. That with no reservoir has each cell at the potentials that favour it least, of those that the two crystals allow. A relaxation has settled once its forces are under 0.12 eV/Å and the next step promises under 0.03 eV, or once they are under 0.35 eV/Å and two steps have gained under 0.03 eV.", "check_against_measurements": {"summary": "This method failed its comparison with measurements on such contacts. Against 47 published barriers of cleanly laid contacts on III–V crystals, nearly all pure metals and two on an antimony-covered face, it was 0.30 eV off (root mean square), and 0.19 eV too low on average. The difference between two contacts on one crystal was 0.22 eV off, which is worse than the 0.17 eV of predicting none, though the difference between two semiconductors under one metal did beat that. These compounds, the ordered alloys and interface energies are unchecked. So these values are this method's, and aren't known to be a real contact's.", "properties": {}}, "notes": ["arsenic's chemical potential is against its layers as r²SCAN relaxed them, which lie much further apart than in grey arsenic", "every interface is clean and at 0 K; the search lets the outer 3 to 4 Å of each crystal mix, which for a reactive metal can take up most or all of the contact, as that may be only 11 Å thick", "the search is short and can miss the lowest arrangement, and the barriers have no image lowering or band bending", "the k-mesh is shifted to leave out the zone's centre, so states at a band's very edge aren't sampled; a negative barrier means that the Fermi level lies in the band, and its size is rough", "VASP supplied the band edges' small steps from the k-mesh to the true extrema, and the spin–orbit shift"], "caution": "Some of these results are doubtful; see the notes after them.", "electron_barrier_eV": 0.65, "hole_barrier_eV": 1.34, "hse06_band_gap_eV": 1.99, "interface_energy_J_per_m2": 0.45, "interface_energy_with_no_reservoir_J_per_m2": 0.79, "values_are": "means over the cells", "cells_without_a_result": 0, "barrier_standard_error_eV": 0.12, "barrier_standard_error_is": "from these cells' scatter", "chemical_potentials_against_the_elements_eV": {"Al": -0.63, "As": -0.63, "Y": -0.6, "Cu": -0.12}, "cells": [{"contact_face": "(20-21)", "contact_strains_percent": [4.6, -4.8], "area_angstrom2": 91.1, "formula": "Al54As56Cu60Y17", "electron_barrier_eV": 0.53, "hole_barrier_eV": 1.46, "interface_energy_J_per_m2": 0.36, "rough_electron_barriers_at_the_semiconductors_upper_and_lower_faces_from_the_field_in_its_middle_eV": [0.42, 0.64], "k_mesh": [4, 4, 1], "largest_force_eV_per_angstrom": 0.086, "relaxation_settled": true, "thickest_mixed_layer_angstrom": 2.9, "contact_atoms": 77, "contact_atoms_over_3.6_angstrom_from_the_semiconductors": 42, "structure_from_the_learned_potential": {"lattice_angstrom": [[8.028, 5.676, 0.0], [-8.028, 5.676, 0.0], [-4.321, 1.865, 40.174]], "species": ["Cu", "Cu", "Cu", "Cu", "Cu", "Cu", "Cu", "Cu", "Cu", "Cu", "Y", "Y", "Cu", "Cu", "Cu", "Cu", "Cu", "Cu", "Cu", "Cu", "Cu", "Cu", "Y", "Y", "As", "Al", "As", "As", "As", "Al", "Y", "As", "Al", "Al", "Al", "As", "As", "Al", "As", "As", "As", "Al", "As", "Al", "As", "Al", "Al", "Al", "Al", "Al", "Al", "As", "As", "As", "As", "Al", "As", "Al", "As", "Al", "As", "Al", "As", "Al", "As", "Al", "As", "Al", "As", "Al", "As", "Al", "As", "Al", "As", "Al", "As", "Al", "As", "Al", "As", "Al", "As", "Al", "As", "Al", "As", "Al", "As", "Al", "As", "Al", "As", "Al", "As", "Al", "As", "Al", "As", "Al", "As", "Al", "As", "Al", "As", "Al", "As", "Al", "As", "Al", "As", "As", "As", "As", "As", "Al", "Al", "Al", "Al", "Al", "Al", "As", "Al", "As", "As", "As", "Al", "Y", "Y", "As", "As", "As", "Al", "Y", "Al", "Al", "Cu", "Y", "Cu", "Cu", "Cu", "As", "Al", "Cu", "Cu", "Cu", "Cu", "Cu", "Cu", "Y", "Y", "Cu", "Cu", "Cu", "Cu", "Cu", "Cu", "Cu", "Cu", "Cu", "Cu", "Y", "Y", "Cu", "Cu", "Cu", "Cu", "Cu", "Cu", "Cu", "Cu", "Cu", "Cu", "Y", "Y", "Cu", "Cu", "Cu", "Cu", "Cu", "Cu", "Cu", "Cu", "Cu", "Cu", "Y", "Y"], "cartesian_positions_angstrom": [[0.157, 4.753, -18.399], [-3.841, 7.554, -18.292], [-1.431, 8.493, -18.002], [2.564, 5.653, -17.97], [-5.392, 5.686, -18.038], [0.559, 7.057, -17.974], [-1.473, 2.851, -18.026], [4.538, 4.211, -17.935], [1.042, 9.354, -17.72], [4.888, 6.564, -17.54], [1.574, 2.676, -17.192], [-2.185, 5.643, -16.948], [-1.563, 10.39, -16.518], [2.491, 7.516, -16.354], [-7.145, 5.562, -16.323], [-1.042, 1.314, -16.22], [0.865, 5.438, -16.117], [-3.049, 8.392, -16.034], [-5.116, 4.243, -16.103], [-3.126, 2.843, -16.041], [-4.754, 6.592, -15.661], [-0.793, 3.64, -15.516], [-0.053, 8.65, -15.022], [4.115, 5.401, -14.842], [2.403, 2.954, -14.562], [-3.496, 4.665, -14.313], [-2.352, 7.059, -14.101], [1.854, 6.887, -14.041], [-2.041, 1.781, -14.049], [-0.331, 5.527, -14.008], [0.626, 0.898, -13.776], [-0.003, 9.848, -12.224], [1.98, 8.364, -12.03], [2.185, 3.241, -12.061], [-2.12, 8.5, -12.017], [4.197, 4.533, -12.035], [-4.071, 4.158, -11.994], [-2.014, 2.843, -11.868], [-0.044, 4.302, -11.92], [-6.024, 7.124, -10.255], [-2.014, 7.09, -10.03], [0.019, 11.292, -10.116], [2.021, 7.066, -9.976], [-4.028, 5.697, -10.072], [6.077, 7.061, -9.94], [4.063, 5.699, -9.944], [0.0, 5.708, -9.938], [1.991, 2.799, -8.077], [-2.009, 8.519, -8.02], [2.021, 8.525, -8.007], [-1.997, 2.86, -7.987], [0.017, 9.936, -8.065], [-4.015, 4.279, -8.056], [3.998, 4.221, -8.01], [0.011, 4.242, -7.998], [-4.014, 5.676, -6.021], [2.007, 7.095, -6.021], [0.0, 0.0, -6.021], [-2.007, 7.095, -6.021], [0.0, 5.676, -6.021], [-2.007, 1.419, -6.021], [4.014, 5.676, -6.021], [2.007, 1.419, -6.021], [-2.007, 8.514, -4.014], [-4.014, 4.257, -4.014], [2.007, 2.838, -4.014], [0.0, 9.934, -4.014], [2.007, 8.514, -4.014], [0.0, 4.257, -4.014], [-2.007, 2.838, -4.014], [4.014, 4.257, -4.014], [0.0, 0.0, -2.007], [-2.007, 7.095, -2.007], [4.014, 5.676, -2.007], [2.007, 1.419, -2.007], [-4.014, 5.676, -2.007], [2.007, 7.095, -2.007], [0.0, 5.676, -2.007], [-2.007, 1.419, -2.007], [2.007, 2.838, 0.0], [0.0, 9.934, 0.0], [-2.007, 2.838, 0.0], [4.014, 4.257, 0.0], [-2.007, 8.514, 0.0], [-4.014, 4.257, 0.0], [2.007, 8.514, 0.0], [0.0, 4.257, 0.0], [4.014, 5.676, 2.007], [2.007, 1.419, 2.007], [0.0, 5.676, 2.007], [-2.007, 1.419, 2.007], [0.0, 0.0, 2.007], [-2.007, 7.095, 2.007], [-4.014, 5.676, 2.007], [2.007, 7.095, 2.007], [-2.007, 2.838, 4.014], [4.014, 4.257, 4.014], [2.007, 8.514, 4.014], [0.0, 4.257, 4.014], [2.007, 2.838, 4.014], [0.0, 9.934, 4.014], [-2.007, 8.514, 4.014], [-4.014, 4.257, 4.014], [0.0, 5.676, 6.021], [-2.007, 1.419, 6.021], [-4.014, 5.676, 6.021], [2.007, 7.095, 6.021], [4.014, 5.676, 6.021], [2.007, 1.419, 6.021], [0.0, 0.0, 6.021], [-2.007, 7.095, 6.021], [0.011, 9.832, 7.936], [-0.027, 4.312, 8.061], [-3.988, 4.186, 8.075], [3.989, 4.273, 8.099], [1.961, 2.894, 7.969], [-2.047, 8.514, 8.019], [2.021, 8.46, 8.026], [-1.954, 2.776, 8.062], [0.049, 11.246, 9.85], [-4.125, 5.725, 9.965], [-6.114, 7.19, 9.962], [-0.02, 5.715, 10.096], [-2.036, 7.164, 10.099], [6.127, 6.977, 10.089], [2.004, 7.187, 10.149], [3.979, 5.488, 10.266], [4.26, 8.407, 11.521], [-4.165, 8.178, 11.892], [-0.123, 10.138, 12.038], [0.03, 4.385, 12.114], [-4.573, 5.247, 12.345], [2.456, 5.147, 12.543], [0.297, 1.614, 12.544], [-1.228, 7.921, 12.515], [1.374, 8.248, 12.567], [4.839, 5.801, 12.844], [-2.124, 5.193, 13.798], [-1.64, 9.88, 13.942], [2.694, 6.957, 14.09], [3.031, 9.357, 14.305], [2.405, 2.84, 14.258], [5.04, 7.845, 14.425], [0.849, 10.51, 14.429], [0.931, 5.06, 14.478], [-2.904, 7.897, 14.498], [-4.859, 6.137, 14.63], [6.805, 6.354, 14.753], [-0.645, 3.046, 14.94], [0.11, 7.799, 15.4], [4.067, 4.914, 15.505], [0.943, 1.222, 15.798], [-3.131, 3.969, 16.162], [3.31, 7.763, 16.362], [-0.659, 10.524, 16.464], [-2.755, 6.337, 16.429], [-0.715, 4.954, 16.442], [1.282, 3.54, 16.47], [-4.686, 7.738, 16.496], [1.679, 5.906, 16.727], [-2.286, 8.682, 16.796], [-5.657, 4.863, 17.181], [-1.493, 2.023, 17.412], [-0.791, 6.773, 18.03], [3.196, 3.923, 18.064], [1.622, 7.698, 18.326], [5.639, 4.851, 18.372], [-2.381, 4.855, 18.338], [1.589, 1.964, 18.288], [-0.402, 9.08, 18.404], [3.626, 6.28, 18.339], [4.029, 8.644, 18.593], [0.028, 11.406, 18.714], [-3.262, 7.629, 19.262], [0.765, 4.787, 19.267], [1.559, 9.558, 19.861], [5.542, 6.672, 19.971], [-4.084, 4.767, 20.208], [-0.041, 1.941, 20.24], [-0.017, 7.602, 20.314], [3.936, 4.766, 20.263], [-6.077, 6.204, 20.238], [-2.057, 3.351, 20.22], [-1.637, 5.71, 20.562], [2.346, 2.855, 20.579], [-0.83, 10.42, 21.298], [3.068, 7.59, 21.179]]}, "structure_relaxed_in_r2scan": {"lattice_angstrom": [[8.028, 5.676, 0.0], [-8.028, 5.676, 0.0], [-4.316, 1.837, 40.163]], "species": ["Cu", "Cu", "Cu", "Cu", "Cu", "Cu", "Cu", "Cu", "Cu", "Cu", "Y", "Y", "Cu", "Cu", "Cu", "Cu", "Cu", "Cu", "Cu", "Cu", "Cu", "Cu", "Y", "Y", "As", "Al", "As", "As", "As", "Al", "Y", "As", "Al", "Al", "Al", "As", "As", "Al", "As", "As", "As", "Al", "As", "Al", "As", "Al", "Al", "Al", "Al", "Al", "Al", "As", "As", "As", "As", "Al", "As", "Al", "As", "Al", "As", "Al", "As", "Al", "As", "Al", "As", "Al", "As", "Al", "As", "Al", "As", "Al", "As", "Al", "As", "Al", "As", "Al", "As", "Al", "As", "Al", "As", "Al", "As", "Al", "As", "Al", "As", "Al", "As", "Al", "As", "Al", "As", "Al", "As", "Al", "As", "Al", "As", "Al", "As", "Al", "As", "Al", "As", "Al", "As", "As", "As", "As", "As", "Al", "Al", "Al", "Al", "Al", "Al", "As", "Al", "As", "As", "As", "Al", "Y", "Y", "As", "As", "As", "Al", "Y", "Al", "Al", "Cu", "Y", "Cu", "Cu", "Cu", "As", "Al", "Cu", "Cu", "Cu", "Cu", "Cu", "Cu", "Y", "Y", "Cu", "Cu", "Cu", "Cu", "Cu", "Cu", "Cu", "Cu", "Cu", "Cu", "Y", "Y", "Cu", "Cu", "Cu", "Cu", "Cu", "Cu", "Cu", "Cu", "Cu", "Cu", "Y", "Y", "Cu", "Cu", "Cu", "Cu", "Cu", "Cu", "Cu", "Cu", "Cu", "Cu", "Y", "Y"], "cartesian_positions_angstrom": [[0.152, 4.762, -18.363], [-3.839, 7.556, -18.27], [-1.443, 8.494, -18.014], [2.563, 5.63, -17.936], [-5.394, 5.686, -18.032], [0.542, 7.059, -17.952], [-1.486, 2.855, -18.008], [4.547, 4.213, -17.944], [1.016, 9.362, -17.735], [4.886, 6.569, -17.526], [1.579, 2.686, -17.18], [-2.237, 5.621, -16.986], [-1.569, 10.367, -16.521], [2.483, 7.496, -16.349], [-7.151, 5.553, -16.321], [-1.048, 1.306, -16.222], [0.863, 5.451, -16.096], [-3.076, 8.383, -16.007], [-5.158, 4.212, -16.068], [-3.15, 2.836, -16.015], [-4.799, 6.564, -15.684], [-0.838, 3.635, -15.496], [-0.034, 8.644, -15.043], [4.096, 5.388, -14.859], [2.458, 2.942, -14.546], [-3.518, 4.721, -14.321], [-2.338, 7.081, -14.075], [1.837, 6.852, -14.026], [-2.036, 1.718, -14.033], [-0.369, 5.528, -13.999], [0.638, 0.909, -13.809], [0.027, 9.87, -12.2], [1.995, 8.38, -12.059], [2.209, 3.231, -12.079], [-2.088, 8.527, -12.028], [4.211, 4.535, -12.023], [-4.041, 4.158, -11.995], [-2.001, 2.827, -11.888], [-0.029, 4.281, -11.919], [-6.018, 7.13, -10.232], [-2.005, 7.098, -10.033], [0.031, 11.294, -10.115], [2.028, 7.076, -9.985], [-4.02, 5.696, -10.086], [6.09, 7.067, -9.932], [4.072, 5.709, -9.951], [0.006, 5.706, -9.958], [2.001, 2.801, -8.09], [-2.004, 8.521, -8.034], [2.023, 8.526, -8.022], [-1.989, 2.866, -7.999], [0.019, 9.939, -8.051], [-4.009, 4.284, -8.049], [4.004, 4.23, -8.001], [0.02, 4.25, -7.994], [-4.014, 5.676, -6.021], [2.007, 7.095, -6.021], [0.0, 0.0, -6.021], [-2.007, 7.095, -6.021], [0.0, 5.676, -6.021], [-2.007, 1.419, -6.021], [4.014, 5.676, -6.021], [2.007, 1.419, -6.021], [-2.007, 8.514, -4.014], [-4.014, 4.257, -4.014], [2.007, 2.838, -4.014], [0.0, 9.934, -4.014], [2.007, 8.514, -4.014], [0.0, 4.257, -4.014], [-2.007, 2.838, -4.014], [4.014, 4.257, -4.014], [0.0, 0.0, -2.007], [-2.007, 7.095, -2.007], [4.014, 5.676, -2.007], [2.007, 1.419, -2.007], [-4.014, 5.676, -2.007], [2.007, 7.095, -2.007], [0.0, 5.676, -2.007], [-2.007, 1.419, -2.007], [2.007, 2.838, 0.0], [0.0, 9.934, 0.0], [-2.007, 2.838, 0.0], [4.014, 4.257, 0.0], [-2.007, 8.514, 0.0], [-4.014, 4.257, 0.0], [2.007, 8.514, 0.0], [0.0, 4.257, 0.0], [4.014, 5.676, 2.007], [2.007, 1.419, 2.007], [0.0, 5.676, 2.007], [-2.007, 1.419, 2.007], [0.0, 0.0, 2.007], [-2.007, 7.095, 2.007], [-4.014, 5.676, 2.007], [2.007, 7.095, 2.007], [-2.007, 2.838, 4.014], [4.014, 4.257, 4.014], [2.007, 8.514, 4.014], [0.0, 4.257, 4.014], [2.007, 2.838, 4.014], [0.0, 9.934, 4.014], [-2.007, 8.514, 4.014], [-4.014, 4.257, 4.014], [0.0, 5.676, 6.021], [-2.007, 1.419, 6.021], [-4.014, 5.676, 6.021], [2.007, 7.095, 6.021], [4.014, 5.676, 6.021], [2.007, 1.419, 6.021], [0.0, 0.0, 6.021], [-2.007, 7.095, 6.021], [0.013, 9.846, 7.933], [-0.028, 4.326, 8.057], [-3.982, 4.211, 8.047], [3.991, 4.285, 8.06], [1.959, 2.901, 7.993], [-2.046, 8.528, 8.023], [2.033, 8.479, 8.036], [-1.955, 2.79, 8.069], [0.042, 11.262, 9.86], [-4.111, 5.736, 9.958], [-6.114, 7.182, 9.968], [-0.022, 5.74, 10.098], [-2.031, 7.183, 10.08], [6.113, 7.005, 10.067], [2.009, 7.174, 10.123], [3.993, 5.475, 10.255], [4.216, 8.342, 11.575], [-4.167, 8.143, 11.904], [-0.095, 10.128, 12.037], [0.136, 4.377, 12.07], [-4.505, 5.223, 12.32], [2.532, 5.13, 12.569], [0.217, 1.63, 12.581], [-1.234, 7.911, 12.524], [1.352, 8.222, 12.555], [4.869, 5.843, 12.898], [-2.066, 5.156, 13.751], [-1.655, 9.89, 13.917], [2.672, 6.953, 14.11], [2.977, 9.346, 14.329], [2.428, 2.827, 14.248], [5.016, 7.869, 14.451], [0.82, 10.528, 14.425], [0.934, 5.047, 14.47], [-2.878, 7.892, 14.489], [-4.845, 6.107, 14.654], [6.765, 6.356, 14.779], [-0.663, 3.034, 14.992], [0.111, 7.807, 15.438], [4.065, 4.927, 15.534], [0.924, 1.202, 15.795], [-3.147, 3.992, 16.149], [3.314, 7.772, 16.372], [-0.668, 10.52, 16.466], [-2.728, 6.341, 16.391], [-0.701, 4.959, 16.445], [1.29, 3.529, 16.452], [-4.674, 7.727, 16.5], [1.663, 5.902, 16.732], [-2.297, 8.683, 16.805], [-5.65, 4.879, 17.24], [-1.527, 2.043, 17.455], [-0.79, 6.758, 18.038], [3.194, 3.918, 18.068], [1.618, 7.697, 18.314], [5.635, 4.843, 18.379], [-2.4, 4.864, 18.334], [1.598, 1.956, 18.274], [-0.401, 9.08, 18.402], [3.62, 6.275, 18.332], [4.011, 8.645, 18.613], [0.004, 11.413, 18.715], [-3.272, 7.618, 19.284], [0.766, 4.777, 19.28], [1.56, 9.53, 19.878], [5.537, 6.65, 19.976], [-4.084, 4.758, 20.225], [-0.037, 1.929, 20.243], [-0.027, 7.59, 20.305], [3.941, 4.74, 20.254], [-6.078, 6.18, 20.236], [-2.061, 3.339, 20.218], [-1.65, 5.691, 20.566], [2.338, 2.833, 20.569], [-0.845, 10.391, 21.306], [3.068, 7.564, 21.19]]}}, {"contact_face": "(10-11)", "contact_strains_percent": [3.1, -6.5], "area_angstrom2": 113.9, "formula": "Al62As66Cu88Y21", "electron_barrier_eV": 0.77, "hole_barrier_eV": 1.23, "interface_energy_J_per_m2": 0.53, "rough_electron_barriers_at_the_semiconductors_upper_and_lower_faces_from_the_field_in_its_middle_eV": [0.83, 0.7], "k_mesh": [4, 2, 1], "largest_force_eV_per_angstrom": 0.04, "relaxation_settled": true, "thickest_mixed_layer_angstrom": 1.7, "contact_atoms": 109, "contact_atoms_over_3.6_angstrom_from_the_semiconductors": 72, "structure_from_the_learned_potential": {"lattice_angstrom": [[-8.028, 5.676, 0.0], [-4.014, -11.353, 0.0], [1.664, 2.905, 39.898]], "species": ["Y", "Cu", "Y", "Y", "Cu", "Y", "Cu", "Cu", "Cu", "Cu", "Cu", "Cu", "Cu", "Cu", "Cu", "Cu", "Cu", "Cu", "Cu", "Cu", "Cu", "Cu", "Cu", "Cu", "Cu", "Cu", "Cu", "Cu", "Cu", "Y", "Al", "Y", "Cu", "Cu", "As", "As", "Y", "Y", "Al", "Y", "Cu", "As", "As", "As", "Al", "As", "Al", "As", "Al", "As", "As", "Al", "Al", "Al", "Al", "Al", "Al", "As", "Al", "As", "As", "As", "As", "Al", "As", "Al", "As", "Al", "As", "Al", "As", "Al", "As", "Al", "As", "Al", "As", "Al", "As", "Al", "As", "Al", "As", "Al", "As", "Al", "As", "Al", "As", "Al", "As", "Al", "As", "Al", "As", "Al", "As", "Al", "As", "Al", "As", "Al", "As", "Al", "As", "Al", "As", "Al", "As", "Al", "As", "Al", "As", "Al", "As", "Al", "As", "Al", "As", "Al", "As", "Al", "As", "Al", "As", "Al", "As", "Al", "As", "Al", "As", "Al", "As", "As", "As", "As", "As", "As", "Al", "Al", "Al", "Al", "Al", "Al", "Al", "Al", "As", "Al", "As", "As", "Al", "As", "As", "As", "Al", "As", "Al", "Al", "As", "As", "Al", "Al", "As", "As", "As", "Y", "Y", "Y", "Cu", "Cu", "Cu", "Cu", "Cu", "Cu", "Cu", "Y", "Cu", "Cu", "Cu", "Cu", "Cu", "Cu", "Cu", "Cu", "Cu", "Cu", "Cu", "Cu", "Cu", "Y", "Y", "Cu", "Cu", "Cu", "Cu", "Cu", "Cu", "Cu", "Y", "Cu", "Y", "Cu", "Cu", "Cu", "Cu", "Cu", "Cu", "Cu", "Cu", "Cu", "Cu", "Cu", "Cu", "Y", "Y", "Y", "Y", "Cu", "Cu", "Cu", "Cu", "Cu", "Cu", "Cu", "Cu", "Cu", "Cu", "Cu", "Cu", "Cu", "Cu", "Cu", "Cu", "Cu", "Cu", "Cu", "Cu"], "cartesian_positions_angstrom": [[-4.354, -0.448, -16.57], [-5.169, -3.22, -16.571], [-9.164, -0.55, -16.462], [-7.331, 5.17, -16.483], [-8.28, 2.392, -16.499], [-6.23, -6.254, -16.522], [-3.28, 2.322, -16.57], [-2.673, -3.068, -16.411], [-10.238, -3.324, -16.46], [-4.739, -9.023, -16.492], [-5.78, 2.25, -16.42], [-7.674, -3.27, -16.396], [-3.621, -7.138, -15.598], [-8.724, -7.279, -15.493], [-1.912, 0.589, -15.25], [-3.719, -4.729, -15.08], [-8.894, -4.815, -14.98], [-7.004, 0.695, -14.929], [-1.56, -1.718, -14.628], [-6.568, -1.712, -14.827], [-4.127, -2.356, -14.496], [-6.098, -4.154, -14.482], [-7.146, 3.054, -14.44], [-6.191, -8.504, -14.486], [-9.389, 1.534, -14.355], [-8.975, -2.448, -14.379], [-7.3, -6.347, -13.767], [-4.968, -6.326, -13.742], [-2.418, -6.23, -13.617], [-3.447, -9.24, -13.533], [-9.793, -6.451, -13.473], [-4.781, 1.727, -13.195], [-8.05, -0.518, -13.065], [-2.071, 0.767, -12.854], [-8.097, 5.056, -12.607], [-3.82, -0.979, -12.542], [-7.773, -3.948, -12.306], [-3.942, -3.958, -12.237], [-6.088, -8.151, -12.086], [-8.218, 2.307, -11.911], [-9.555, -1.941, -11.754], [-3.898, -6.974, -11.705], [-8.268, -7.079, -11.62], [-6.099, 1.308, -10.273], [-8.101, -0.398, -10.332], [-9.944, -4.023, -10.196], [-4.026, -0.071, -10.199], [-2.05, 1.487, -10.117], [-7.974, 5.847, -10.16], [-5.988, -4.21, -10.017], [-2.031, -4.292, -9.985], [-8.07, -5.621, -9.702], [-4.032, -5.697, -9.667], [-6.08, 2.716, -8.141], [-6.058, -8.568, -8.024], [-9.967, -2.842, -8.018], [-1.983, -2.806, -8.027], [-7.986, 4.302, -8.164], [-6.01, -2.799, -8.0], [-4.003, -1.392, -8.097], [-8.009, -1.396, -8.052], [-8.079, -7.199, -7.91], [-4.02, -7.226, -7.866], [-4.014, 0.0, -6.021], [-6.021, -4.257, -6.021], [-8.028, -5.676, -6.021], [-6.021, 1.419, -6.021], [0.0, 0.0, -6.021], [-2.007, -4.257, -6.021], [-4.014, -5.676, -6.021], [-6.021, -9.934, -6.021], [-8.028, 0.0, -6.021], [-10.034, -4.257, -6.021], [-6.021, -8.514, -4.014], [-4.014, -1.419, -4.014], [-6.021, -2.838, -4.014], [-8.028, -7.095, -4.014], [-10.034, -2.838, -4.014], [-8.028, 4.257, -4.014], [-2.007, -2.838, -4.014], [-4.014, -7.095, -4.014], [-6.021, 2.838, -4.014], [-8.028, -1.419, -4.014], [-4.014, -5.676, -2.007], [-2.007, 1.419, -2.007], [-4.014, 0.0, -2.007], [-6.021, -4.257, -2.007], [-8.028, 0.0, -2.007], [-10.034, -4.257, -2.007], [0.0, 0.0, -2.007], [-2.007, -4.257, -2.007], [-8.028, -5.676, -2.007], [-6.021, 1.419, -2.007], [-2.007, -2.838, 0.0], [-4.014, -7.095, 0.0], [-6.021, -8.514, 0.0], [-4.014, -1.419, 0.0], [-6.021, 2.838, 0.0], [-8.028, -1.419, 0.0], [-10.034, -2.838, 0.0], [-8.028, 4.257, 0.0], [-6.021, -2.838, 0.0], [-8.028, -7.095, 0.0], [0.0, 0.0, 2.007], [-2.007, -4.257, 2.007], [-4.014, -5.676, 2.007], [-2.007, 1.419, 2.007], [-8.028, -5.676, 2.007], [-6.021, 1.419, 2.007], [-8.028, 0.0, 2.007], [-10.034, -4.257, 2.007], [-4.014, 0.0, 2.007], [-6.021, -4.257, 2.007], [-10.034, -2.838, 4.014], [-8.028, 4.257, 4.014], [-2.007, -2.838, 4.014], [-4.014, -7.095, 4.014], [-6.021, -2.838, 4.014], [-8.028, -7.095, 4.014], [-6.021, 2.838, 4.014], [-8.028, -1.419, 4.014], [-6.021, -8.514, 4.014], [-4.014, -1.419, 4.014], [-8.028, 0.0, 6.021], [-10.034, -4.257, 6.021], [0.0, 0.0, 6.021], [-2.007, -4.257, 6.021], [-4.014, 0.0, 6.021], [-6.021, -4.257, 6.021], [-8.028, -5.676, 6.021], [-6.021, 1.419, 6.021], [-4.014, -5.676, 6.021], [-2.007, 1.419, 6.021], [-8.023, -7.11, 7.999], [-4.016, -1.439, 8.009], [-8.029, -1.418, 8.036], [-8.014, 4.226, 8.043], [-4.036, -7.051, 8.099], [-10.064, -2.804, 7.995], [-6.003, -8.516, 8.003], [-6.006, 2.823, 8.03], [-6.02, -2.846, 8.045], [-2.018, -2.852, 8.042], [-8.051, -5.63, 9.931], [-4.002, -0.037, 10.002], [-8.036, 0.082, 9.976], [-1.947, 1.327, 9.941], [-7.976, 5.605, 10.071], [-10.056, -4.212, 9.994], [-5.973, 1.418, 10.074], [-4.063, -5.672, 10.164], [-2.057, -4.25, 10.112], [-6.072, -4.228, 10.131], [-7.898, -7.043, 11.884], [-6.031, -8.559, 11.852], [-4.142, -1.433, 12.017], [-9.954, -2.744, 11.959], [-5.854, 2.87, 12.065], [-7.97, 4.19, 12.128], [-8.08, -1.092, 12.111], [-2.05, -2.789, 12.105], [-6.207, -2.768, 12.139], [-4.047, -7.038, 12.387], [-9.528, -4.677, 13.511], [-2.609, 1.051, 13.549], [-6.749, -5.488, 14.032], [-9.856, 0.172, 14.096], [-5.255, 0.17, 14.145], [-8.258, -2.732, 14.087], [-3.473, -2.816, 14.157], [-4.106, 2.977, 14.177], [-6.567, 2.888, 14.351], [-5.367, -8.388, 14.382], [-10.911, -2.728, 14.4], [-1.024, -2.724, 14.387], [-0.018, 0.204, 14.423], [-5.905, -2.839, 14.555], [-9.316, -6.541, 15.336], [-2.534, -0.867, 15.354], [-4.229, -6.581, 15.365], [-7.449, -0.997, 15.482], [-7.653, 1.399, 15.849], [-4.422, -4.244, 15.863], [-9.473, -4.145, 15.888], [-2.616, 1.542, 15.924], [-6.812, -7.396, 16.164], [-9.747, -1.79, 16.301], [-4.709, -1.852, 16.333], [-7.732, 3.794, 16.33], [-5.157, 2.777, 17.207], [-2.13, -2.926, 17.195], [-5.647, -5.688, 17.324], [-10.685, -5.695, 17.33], [-6.171, -0.041, 17.347], [-1.182, -0.055, 17.343], [-3.128, -5.713, 17.386], [-3.684, -0.036, 17.394], [-8.177, -5.694, 17.379], [-4.188, -8.527, 17.332], [-8.659, -0.04, 17.43], [-7.136, -2.91, 17.407], [-4.54, -3.845, 18.382], [-9.616, -3.833, 18.335], [-2.597, 1.811, 18.36], [-7.564, 1.821, 18.379], [-4.789, -1.534, 18.913], [-9.78, -1.526, 18.898], [-6.8, -7.218, 18.803], [-7.796, 4.15, 18.853], [-6.953, -4.914, 19.393], [-3.982, -10.544, 19.319], [-4.997, 0.824, 19.338], [-1.936, -4.847, 19.363], [-7.379, -0.212, 20.413], [-4.36, -5.885, 20.31], [-9.437, -5.857, 20.348], [-2.387, -0.192, 20.394], [-8.386, -3.05, 20.385], [-5.403, -8.721, 20.325], [-6.403, 2.636, 20.372], [-3.361, -3.033, 20.414], [-5.876, -3.075, 20.42], [-10.893, -3.048, 20.347], [-3.895, 2.633, 20.355], [-8.89, 2.657, 20.369], [-4.807, -1.218, 21.44], [-9.807, -1.229, 21.414], [-6.827, -6.871, 21.324], [-7.819, 4.465, 21.439], [-5.0, 1.125, 21.885], [-1.943, -4.556, 21.866], [-7.083, -4.574, 21.915], [-3.978, -10.214, 21.83], [-7.17, -2.229, 22.424], [-4.208, -7.877, 22.256], [-5.222, 3.482, 22.317], [-2.058, -2.178, 22.395]]}, "structure_relaxed_in_r2scan": {"lattice_angstrom": [[-8.028, 5.676, 0.0], [-4.014, -11.353, 0.0], [1.649, 2.926, 39.898]], "species": ["Y", "Cu", "Y", "Y", "Cu", "Y", "Cu", "Cu", "Cu", "Cu", "Cu", "Cu", "Cu", "Cu", "Cu", "Cu", "Cu", "Cu", "Cu", "Cu", "Cu", "Cu", "Cu", "Cu", "Cu", "Cu", "Cu", "Cu", "Cu", "Y", "Al", "Y", "Cu", "Cu", "As", "As", "Y", "Y", "Al", "Y", "Cu", "As", "As", "As", "Al", "As", "Al", "As", "Al", "As", "As", "Al", "Al", "Al", "Al", "Al", "Al", "As", "Al", "As", "As", "As", "As", "Al", "As", "Al", "As", "Al", "As", "Al", "As", "Al", "As", "Al", "As", "Al", "As", "Al", "As", "Al", "As", "Al", "As", "Al", "As", "Al", "As", "Al", "As", "Al", "As", "Al", "As", "Al", "As", "Al", "As", "Al", "As", "Al", "As", "Al", "As", "Al", "As", "Al", "As", "Al", "As", "Al", "As", "Al", "As", "Al", "As", "Al", "As", "Al", "As", "Al", "As", "Al", "As", "Al", "As", "Al", "As", "Al", "As", "Al", "As", "Al", "As", "As", "As", "As", "As", "As", "Al", "Al", "Al", "Al", "Al", "Al", "Al", "Al", "As", "Al", "As", "As", "Al", "As", "As", "As", "Al", "As", "Al", "Al", "As", "As", "Al", "Al", "As", "As", "As", "Y", "Y", "Y", "Cu", "Cu", "Cu", "Cu", "Cu", "Cu", "Cu", "Y", "Cu", "Cu", "Cu", "Cu", "Cu", "Cu", "Cu", "Cu", "Cu", "Cu", "Cu", "Cu", "Cu", "Y", "Y", "Cu", "Cu", "Cu", "Cu", "Cu", "Cu", "Cu", "Y", "Cu", "Y", "Cu", "Cu", "Cu", "Cu", "Cu", "Cu", "Cu", "Cu", "Cu", "Cu", "Cu", "Cu", "Y", "Y", "Y", "Y", "Cu", "Cu", "Cu", "Cu", "Cu", "Cu", "Cu", "Cu", "Cu", "Cu", "Cu", "Cu", "Cu", "Cu", "Cu", "Cu", "Cu", "Cu", "Cu", "Cu"], "cartesian_positions_angstrom": [[-4.357, -0.468, -16.596], [-5.153, -3.239, -16.573], [-9.179, -0.579, -16.502], [-7.328, 5.128, -16.518], [-8.284, 2.361, -16.52], [-6.242, -6.275, -16.53], [-3.285, 2.291, -16.554], [-2.678, -3.082, -16.414], [-10.255, -3.338, -16.47], [-4.738, -9.046, -16.477], [-5.766, 2.217, -16.454], [-7.682, -3.309, -16.403], [-3.625, -7.148, -15.592], [-8.737, -7.299, -15.482], [-1.915, 0.562, -15.247], [-3.723, -4.737, -15.076], [-8.925, -4.832, -14.974], [-7.002, 0.663, -14.946], [-1.52, -1.751, -14.649], [-6.589, -1.743, -14.848], [-4.129, -2.335, -14.492], [-6.09, -4.161, -14.484], [-7.112, 3.02, -14.496], [-6.195, -8.507, -14.477], [-9.385, 1.506, -14.366], [-8.995, -2.459, -14.396], [-7.316, -6.356, -13.774], [-4.981, -6.33, -13.747], [-2.433, -6.245, -13.616], [-3.455, -9.256, -13.546], [-9.854, -6.461, -13.456], [-4.772, 1.743, -13.245], [-8.076, -0.535, -13.075], [-2.077, 0.776, -12.852], [-8.131, 5.086, -12.492], [-3.835, -0.957, -12.521], [-7.752, -3.931, -12.339], [-3.915, -3.95, -12.254], [-6.095, -8.157, -12.062], [-8.206, 2.312, -11.964], [-9.54, -1.948, -11.738], [-3.896, -6.995, -11.707], [-8.294, -7.106, -11.62], [-6.115, 1.313, -10.258], [-8.118, -0.372, -10.327], [-9.92, -4.011, -10.175], [-4.035, -0.048, -10.189], [-2.065, 1.502, -10.075], [-7.97, 5.898, -10.116], [-5.982, -4.205, -10.024], [-2.018, -4.275, -9.988], [-8.056, -5.614, -9.723], [-4.023, -5.686, -9.687], [-6.085, 2.729, -8.153], [-6.061, -8.54, -8.018], [-9.952, -2.837, -8.022], [-1.982, -2.798, -8.038], [-7.992, 4.32, -8.14], [-6.008, -2.799, -8.013], [-4.0, -1.386, -8.084], [-8.001, -1.383, -8.046], [-8.085, -7.18, -7.914], [-4.009, -7.214, -7.873], [-4.014, 0.0, -6.021], [-6.021, -4.257, -6.021], [-8.028, -5.676, -6.021], [-6.021, 1.419, -6.021], [0.0, 0.0, -6.021], [-2.007, -4.257, -6.021], [-4.014, -5.676, -6.021], [-6.021, -9.934, -6.021], [-8.028, 0.0, -6.021], [-10.034, -4.257, -6.021], [-6.021, -8.514, -4.014], [-4.014, -1.419, -4.014], [-6.021, -2.838, -4.014], [-8.028, -7.095, -4.014], [-10.034, -2.838, -4.014], [-8.028, 4.257, -4.014], [-2.007, -2.838, -4.014], [-4.014, -7.095, -4.014], [-6.021, 2.838, -4.014], [-8.028, -1.419, -4.014], [-4.014, -5.676, -2.007], [-2.007, 1.419, -2.007], [-4.014, 0.0, -2.007], [-6.021, -4.257, -2.007], [-8.028, 0.0, -2.007], [-10.034, -4.257, -2.007], [0.0, 0.0, -2.007], [-2.007, -4.257, -2.007], [-8.028, -5.676, -2.007], [-6.021, 1.419, -2.007], [-2.007, -2.838, 0.0], [-4.014, -7.095, 0.0], [-6.021, -8.514, 0.0], [-4.014, -1.419, 0.0], [-6.021, 2.838, 0.0], [-8.028, -1.419, 0.0], [-10.034, -2.838, 0.0], [-8.028, 4.257, 0.0], [-6.021, -2.838, 0.0], [-8.028, -7.095, 0.0], [0.0, 0.0, 2.007], [-2.007, -4.257, 2.007], [-4.014, -5.676, 2.007], [-2.007, 1.419, 2.007], [-8.028, -5.676, 2.007], [-6.021, 1.419, 2.007], [-8.028, 0.0, 2.007], [-10.034, -4.257, 2.007], [-4.014, 0.0, 2.007], [-6.021, -4.257, 2.007], [-10.034, -2.838, 4.014], [-8.028, 4.257, 4.014], [-2.007, -2.838, 4.014], [-4.014, -7.095, 4.014], [-6.021, -2.838, 4.014], [-8.028, -7.095, 4.014], [-6.021, 2.838, 4.014], [-8.028, -1.419, 4.014], [-6.021, -8.514, 4.014], [-4.014, -1.419, 4.014], [-8.028, 0.0, 6.021], [-10.034, -4.257, 6.021], [0.0, 0.0, 6.021], [-2.007, -4.257, 6.021], [-4.014, 0.0, 6.021], [-6.021, -4.257, 6.021], [-8.028, -5.676, 6.021], [-6.021, 1.419, 6.021], [-4.014, -5.676, 6.021], [-2.007, 1.419, 6.021], [-8.026, -7.108, 7.994], [-4.017, -1.424, 8.008], [-8.028, -1.407, 8.032], [-8.016, 4.234, 8.026], [-4.032, -7.054, 8.072], [-10.055, -2.803, 8.002], [-6.006, -8.513, 8.009], [-6.01, 2.826, 8.034], [-6.018, -2.838, 8.047], [-2.02, -2.843, 8.043], [-8.034, -5.626, 9.939], [-4.015, -0.034, 10.026], [-8.049, 0.085, 9.99], [-1.954, 1.329, 9.937], [-7.976, 5.614, 10.063], [-10.046, -4.213, 9.992], [-5.985, 1.423, 10.06], [-4.05, -5.672, 10.141], [-2.056, -4.231, 10.082], [-6.058, -4.222, 10.097], [-7.885, -7.053, 11.884], [-6.002, -8.546, 11.853], [-4.149, -1.451, 12.029], [-9.954, -2.737, 11.962], [-5.865, 2.867, 12.075], [-7.97, 4.21, 12.101], [-8.074, -1.09, 12.132], [-2.038, -2.794, 12.112], [-6.21, -2.788, 12.137], [-4.031, -7.019, 12.334], [-9.535, -4.69, 13.52], [-2.586, 1.054, 13.562], [-6.747, -5.491, 14.041], [-9.889, 0.172, 14.139], [-5.25, 0.183, 14.155], [-8.274, -2.719, 14.108], [-3.455, -2.791, 14.182], [-4.1, 2.982, 14.173], [-6.533, 2.891, 14.391], [-5.377, -8.376, 14.396], [-10.916, -2.726, 14.406], [-1.025, -2.746, 14.42], [-0.002, 0.162, 14.445], [-5.914, -2.847, 14.549], [-9.31, -6.538, 15.372], [-2.532, -0.845, 15.376], [-4.244, -6.581, 15.396], [-7.418, -0.997, 15.497], [-7.642, 1.387, 15.866], [-4.444, -4.242, 15.868], [-9.462, -4.136, 15.903], [-2.612, 1.559, 15.952], [-6.838, -7.387, 16.158], [-9.735, -1.795, 16.286], [-4.718, -1.849, 16.318], [-7.734, 3.773, 16.348], [-5.155, 2.778, 17.255], [-2.154, -2.914, 17.23], [-5.654, -5.696, 17.329], [-10.69, -5.699, 17.327], [-6.156, -0.038, 17.358], [-1.171, -0.06, 17.345], [-3.119, -5.707, 17.377], [-3.682, -0.034, 17.405], [-8.176, -5.687, 17.399], [-4.187, -8.543, 17.332], [-8.662, -0.04, 17.433], [-7.144, -2.903, 17.436], [-4.551, -3.858, 18.385], [-9.628, -3.848, 18.352], [-2.582, 1.795, 18.388], [-7.561, 1.815, 18.385], [-4.776, -1.544, 18.912], [-9.795, -1.534, 18.883], [-6.796, -7.229, 18.796], [-7.791, 4.14, 18.861], [-6.957, -4.915, 19.41], [-3.991, -10.558, 19.333], [-5.008, 0.808, 19.361], [-1.954, -4.855, 19.359], [-7.4, -0.233, 20.404], [-4.366, -5.913, 20.302], [-9.434, -5.895, 20.339], [-2.393, -0.227, 20.383], [-8.4, -3.056, 20.376], [-5.409, -8.731, 20.335], [-6.419, 2.62, 20.389], [-3.376, -3.051, 20.422], [-5.885, -3.063, 20.426], [-10.904, -3.052, 20.348], [-3.909, 2.633, 20.358], [-8.896, 2.642, 20.375], [-4.806, -1.217, 21.448], [-9.811, -1.241, 21.424], [-6.824, -6.868, 21.318], [-7.832, 4.471, 21.424], [-5.016, 1.12, 21.902], [-1.974, -4.562, 21.861], [-7.074, -4.574, 21.918], [-3.988, -10.208, 21.833], [-7.203, -2.232, 22.422], [-4.225, -7.871, 22.264], [-5.246, 3.468, 22.327], [-2.073, -2.185, 22.403]]}}], "notes_on_the_results": {"notes": ["in all of its cells the two crystals have mixed, so the interface isn't abrupt: the barrier there is that of the mixed layer found, and not of the contact's own crystal and face, and the interface energy includes the heat of that reaction, as far as this thin cell and short search let it go", "the search could add or remove atoms at the chemical potentials given, as if from a reservoir, and the interface energy includes what that gained; had the two crystals been their only source, with pure elements left over, the same cells would give 0.79 J/m², or less if those elements reacted in turn"]}, "run_times": ["structure search with the learned potential PET-MAD, 2 runs (187 to 237 atoms): 639 to 1,280 s each on 16 vCPUs (AMD EPYC, Intel Xeon).", "r²SCAN relaxation in our DFT code (187 atoms): 235 s on 16 vCPUs (AMD EPYC).", "r²SCAN single point in our DFT code (187 atoms): 1,052 s on 60 vCPUs (Intel Xeon).", "r²SCAN relaxation in our DFT code (237 atoms): 187 s on 60 vCPUs (AMD EPYC).", "r²SCAN single point in our DFT code (237 atoms): 206 s on 60 vCPUs (AMD EPYC)."]}